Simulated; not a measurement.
{"material": "amorphous SiO₂/largely crystalline HfO₂ with an oxide layer of 75% Ga and 25% W", "family": "dipole layers between amorphous silica and largely crystalline hafnia", "design": {"dopant": "W", "codopant": "Ga", "share": 75}, "added_cations_1e14_per_cm2": {"Ga": 5.44, "W": 1.81}, "method": "Learned potentials made this structure. NEP89 quenched the two films, and PET-MAD relaxed them, and then, with every mass set to 25 u, melted the middle of the stack at 5000 K, held it at 3200 K for 4.5 ps, cooled it to 1400 K in 9 ps and then to 100 K, and relaxed it. r²SCAN at 500 eV (PAW, Γ point, dipole correction) then relaxed it for up to 12 steps, towards 0.12 eV/Å. Atoms tagged 0 stayed where the potentials put them, and those tagged 2 moved as one body. The undoped stacks' and crystalline oxides' values were calculated beforehand in the DFT code, with the same PAW files. A threshold shift is the vacuum step of a blank, which is the same stack with a layer of HfO₂, less this stack's.", "check_against_measurements": "This method missed its check: for six elements, differences between mean shifts were 0.32 V off, where 0.25 was allowed and predicting no change gives 0.44. That supports a large change's direction, and not its size. The other quantities are unchecked. No measured shift was compared for Ga. No measured shift was compared for W.", "limits": "There is no silicon channel, gate metal or fixed charge, and the layer was put at the interface by hand. The potentials have no explicit long-range electrostatics. PET-MAD's energies favour large dipoles more than r²SCAN's do, so it probably exaggerates differences between layers. The slab's free faces can set its gap. The melt's height is fixed by an assumed volume for each oxide, which the added thickness mostly repeats.", "note": "This is one small glass. Its step scatters from glass to glass by 0.6 to 1.2 V, depending on the layer, so only the mean of many is a prediction. A state's shares are as the DFT code divides it among the atoms, and another division would give other shares.", "zero_of_the_shifts": "The blank only adds HfO₂ to HfO₂, which should shift nothing, yet its vacuum step lies 0.26 ± 0.05 V from that of the stack with no layer, for an unknown cause. So the zero of these shifts is unsure by about that much, and those from the blank were mostly more negative than the measured ones.", "threshold_shift_of_all_cells_V": {"mean": 0.185, "standard_error": 0.071, "cells": 127, "mean_from_the_stack_with_no_layer": 0.453}, "r2SCAN": {"vacuum_step_hafnia_less_silica_eV": -1.465, "slab_gap_eV": 3.367, "highest_filled_state_shares": {"Si": 0.0, "O": 0.94, "Hf": 0.03, "W": 0.0, "Ga": 0.03}, "lowest_empty_state_shares": {"Si": 0.01, "O": 0.4, "Hf": 0.03, "W": 0.55, "Ga": 0.03}, "threshold_shift_V": 0.069, "largest_force_left_eV_per_angstrom": 0.115, "dopants": {"Ga": {"effective_coordination_number": 3.88, "oxygen_bond_angstrom": 1.852, "share_of_its_oxygens_on_Si": 0.45, "share_of_its_oxygens_on_Hf": 0.5}, "W": {"effective_coordination_number": 4.44, "oxygen_bond_angstrom": 1.834, "share_of_its_oxygens_on_Si": 0.3, "share_of_its_oxygens_on_Hf": 0.5}}, "Si_O_Si_bridges": 42, "oxygens_on_one_Si": 12, "O_O_bonds": 0}, "structure_from_the_learned_potentials": {"cell_angstrom": [10.5, 10.5, 29.0], "elements": "Si O O Si O O O O O O O O O O Si O O O O Si O Si O Si O O O Si O O Si O Si Si O O O O O Si O O Si Si Si Si Si O O O O O O Si Si O O O Si Si Si Si O O O O O O Si Si O O O O Hf O O Hf Hf O O Hf O O O O O Hf Hf O O Hf Hf O O Hf O O O O O Hf O O O Hf Hf Hf O O Hf O O O Hf O O O O O O O O Hf O Hf Hf Hf Hf O O O O O O O O Hf Hf Hf Hf O O O O O W O O O O Ga O Ga O O O W Ga O Ga O O O O Ga Ga", "tags": "10011111001101001000000010101101100110010001010000011001001111001111100122122122222111111222112121112121222112121222112211221121211122121222111111111111111111111111111", "positions_angstrom": [[5.807, 4.961, 9.755], [6.033, 1.217, 6.276], [3.886, 8.082, 8.591], [1.915, 5.273, 12.797], [0.849, 1.671, 11.886], [9.459, 7.216, 10.682], [9.944, 0.592, 9.858], [10.038, 3.321, 13.922], [4.447, 2.524, 8.002], [1.002, 2.716, 5.239], [2.072, 3.896, 11.935], [8.399, 3.756, 11.917], [8.086, 0.843, 7.961], [1.403, 7.689, 9.669], [3.244, 1.565, 8.532], [6.092, 9.52, 7.808], [3.369, 5.936, 13.011], [9.304, 9.105, 8.01], [6.905, 5.936, 6.004], [1.547, 9.244, 5.842], [5.449, 5.414, 8.254], [9.769, 4.477, 8.471], [0.288, 3.91, 7.371], [2.596, 6.413, 5.965], [4.954, 10.005, 13.06], [10.462, 9.365, 5.563], [7.803, 9.638, 10.066], [6.982, 0.121, 6.978], [5.859, 5.26, 13.346], [4.683, 5.341, 10.839], [2.14, 1.703, 5.853], [8.942, 5.752, 13.674], [4.812, 6.005, 12.334], [4.805, 9.402, 8.779], [7.857, 9.764, 5.909], [8.904, 3.455, 9.368], [2.902, 8.805, 12.117], [8.753, 5.523, 7.781], [1.642, 5.239, 5.367], [2.38, 2.361, 11.574], [5.622, 3.816, 6.103], [9.032, 7.354, 5.946], [8.516, 5.862, 6.217], [8.728, 4.166, 13.456], [4.952, 2.414, 6.451], [10.317, 0.465, 11.418], [9.152, 8.893, 6.375], [4.192, 6.049, 5.946], [2.104, 0.169, 5.301], [2.278, 7.878, 5.26], [9.487, 4.816, 5.356], [2.749, 2.014, 10.022], [0.451, 9.506, 11.701], [5.515, 5.344, 6.618], [2.284, 7.912, 8.343], [5.0, 9.47, 10.404], [2.138, 6.531, 7.52], [2.01, 1.713, 7.49], [8.803, 10.3, 8.995], [1.509, 9.124, 12.903], [0.41, 6.614, 10.398], [7.827, 3.995, 10.454], [3.814, 0.082, 8.369], [1.738, 9.137, 7.446], [0.222, 5.286, 9.506], [9.146, 0.588, 12.547], [6.347, 3.413, 10.011], [3.433, 1.808, 12.612], [4.529, 8.99, 11.909], [0.465, 4.179, 5.781], [3.65, 2.209, 5.504], [5.266, 7.54, 12.105], [7.364, 10.049, 23.695], [2.116, 3.038, 23.712], [5.302, 6.438, 18.211], [2.116, 10.042, 23.7], [4.559, 6.534, 23.761], [2.309, 8.452, 19.638], [5.988, 3.038, 22.221], [9.803, 3.041, 23.758], [7.363, 3.045, 23.688], [0.743, 10.043, 22.228], [9.805, 6.545, 23.752], [1.243, 5.236, 14.27], [9.082, 8.642, 14.973], [1.026, 8.434, 18.089], [1.045, 3.028, 20.052], [4.991, 3.111, 18.51], [7.793, 4.591, 19.736], [2.116, 6.545, 23.711], [4.559, 3.032, 23.756], [0.745, 3.044, 22.237], [2.231, 4.61, 19.564], [6.232, 3.05, 16.393], [10.128, 4.792, 21.943], [0.496, 4.251, 15.916], [2.152, 8.29, 21.749], [1.672, 0.028, 13.79], [6.302, 9.93, 20.149], [7.721, 8.885, 12.773], [7.4, 8.292, 21.744], [8.064, 2.032, 16.106], [10.126, 8.294, 21.937], [3.745, 7.428, 18.908], [2.155, 4.795, 21.756], [8.658, 8.293, 23.326], [3.408, 1.285, 23.334], [7.592, 1.276, 19.598], [3.598, 3.003, 20.057], [7.402, 4.8, 21.74], [2.269, 1.438, 19.544], [4.559, 10.035, 23.759], [6.321, 6.631, 20.039], [9.805, 10.043, 23.752], [8.655, 1.293, 23.323], [7.399, 1.293, 21.737], [3.905, 4.919, 18.402], [6.455, 4.7, 18.307], [10.127, 1.296, 21.939], [4.872, 1.286, 21.937], [0.981, 10.153, 20.086], [5.914, 1.189, 18.314], [4.877, 4.789, 21.946], [3.408, 8.284, 23.334], [8.586, 0.877, 17.698], [10.419, 6.718, 18.145], [8.655, 4.792, 23.326], [7.617, 8.301, 19.581], [5.989, 10.038, 22.226], [1.142, 0.83, 17.794], [4.176, 3.794, 14.914], [8.898, 6.246, 19.391], [2.152, 1.297, 21.749], [4.875, 8.286, 21.943], [9.037, 8.359, 18.073], [7.365, 6.544, 23.705], [3.729, 0.451, 15.645], [0.746, 6.543, 22.234], [5.994, 6.539, 22.231], [3.411, 4.786, 23.339], [10.127, 10.08, 18.401], [6.137, 8.432, 18.08], [1.078, 4.879, 17.839], [6.258, 2.984, 20.15], [5.605, 5.843, 16.145], [1.449, 2.461, 15.391], [5.757, 4.399, 15.082], [7.111, 0.29, 14.947], [3.249, 2.227, 17.835], [3.49, 10.154, 19.265], [1.213, 6.518, 19.97], [2.422, 1.324, 16.48], [0.934, 7.983, 13.84], [8.205, 8.3, 11.155], [10.19, 6.245, 16.192], [7.5, 3.534, 14.384], [8.794, 10.092, 19.929], [8.416, 10.011, 14.059], [10.093, 6.949, 14.481], [8.739, 2.914, 19.564], [3.674, 0.513, 13.866], [7.277, 5.569, 10.258], [1.051, 6.214, 11.813], [9.315, 3.438, 16.537], [9.55, 0.856, 14.997], [5.199, 9.99, 18.628], [0.455, 1.644, 14.016]]}, "structure_after_r2SCAN": {"cell_angstrom": [10.5, 10.5, 29.0], "elements": "Si O O Si O O O O O O O O O O Si O O O O Si O Si O Si O O O Si O O Si O Si Si O O O O O Si O O Si Si Si Si Si O O O O O O Si Si O O O Si Si Si Si O O O O O O Si Si O O O O Hf O O Hf Hf O O Hf O O O O O Hf Hf O O Hf Hf O O Hf O O O O O Hf O O O Hf Hf Hf O O Hf O O O Hf O O O O O O O O Hf O Hf Hf Hf Hf O O O O O O O O Hf Hf Hf Hf O O O O O W O O O O Ga O Ga O O O W Ga O Ga O O O O Ga Ga", "tags": "10011111001101001000000010101101100110010001010000011001001111001111100122122122222111111222112121112121222112121222112211221121211122121222111111111111111111111111111", "positions_angstrom": [[5.894, 4.925, 9.72], [6.033, 1.217, 6.276], [3.886, 8.082, 8.591], [2.148, 5.296, 12.732], [0.98, 1.658, 11.89], [9.575, 7.274, 10.937], [10.041, 0.55, 9.825], [10.346, 3.279, 13.832], [4.447, 2.524, 8.002], [1.002, 2.716, 5.239], [2.265, 3.885, 11.944], [8.62, 3.73, 11.837], [8.086, 0.843, 7.961], [1.373, 7.707, 9.64], [3.244, 1.565, 8.532], [6.092, 9.52, 7.808], [3.609, 5.941, 12.989], [9.304, 9.105, 8.01], [6.905, 5.936, 6.004], [1.547, 9.244, 5.842], [5.449, 5.414, 8.254], [9.769, 4.477, 8.471], [0.288, 3.91, 7.371], [2.596, 6.413, 5.965], [5.266, 9.988, 12.959], [10.462, 9.365, 5.563], [7.859, 9.633, 10.083], [6.982, 0.121, 6.978], [6.133, 5.182, 13.157], [4.771, 5.33, 10.786], [2.14, 1.703, 5.853], [9.19, 5.656, 13.683], [5.031, 5.976, 12.26], [4.805, 9.402, 8.779], [7.857, 9.764, 5.909], [8.929, 3.388, 9.297], [3.19, 8.711, 12.141], [8.753, 5.523, 7.781], [1.642, 5.239, 5.367], [2.5, 2.356, 11.546], [5.622, 3.816, 6.103], [9.032, 7.354, 5.946], [8.516, 5.862, 6.217], [9.009, 4.082, 13.38], [4.952, 2.414, 6.451], [10.516, 0.398, 11.359], [9.152, 8.893, 6.375], [4.192, 6.049, 5.946], [2.104, 0.169, 5.301], [2.278, 7.878, 5.26], [9.487, 4.816, 5.356], [2.742, 2.037, 9.983], [0.866, 9.558, 11.573], [5.515, 5.344, 6.618], [2.284, 7.912, 8.343], [5.118, 9.46, 10.36], [2.138, 6.531, 7.52], [2.01, 1.713, 7.49], [8.836, 10.308, 8.996], [1.792, 9.125, 12.852], [0.447, 6.629, 10.43], [7.915, 3.951, 10.433], [3.814, 0.082, 8.369], [1.738, 9.137, 7.446], [0.148, 5.31, 9.551], [9.324, 0.331, 12.447], [6.416, 3.378, 10.026], [3.648, 1.77, 12.45], [4.778, 8.946, 11.866], [0.465, 4.179, 5.781], [3.65, 2.209, 5.504], [5.546, 7.498, 11.993], [8.262, 9.986, 23.458], [3.014, 2.974, 23.476], [6.136, 6.439, 17.957], [3.014, 9.979, 23.463], [5.458, 6.472, 23.524], [3.175, 8.424, 19.377], [6.887, 2.975, 21.984], [10.702, 2.978, 23.522], [8.262, 2.982, 23.452], [1.642, 9.98, 21.992], [10.703, 6.482, 23.515], [1.443, 5.291, 14.19], [9.361, 8.53, 14.904], [1.863, 8.386, 17.866], [1.869, 2.947, 19.851], [5.779, 3.143, 18.312], [8.624, 4.556, 19.485], [3.014, 6.482, 23.474], [5.458, 2.969, 23.519], [1.644, 2.981, 22.001], [3.005, 4.519, 19.306], [6.548, 3.042, 16.255], [11.027, 4.729, 21.706], [0.769, 4.181, 15.832], [3.05, 8.227, 21.512], [2.006, 0.01, 13.753], [7.157, 9.932, 19.886], [7.77, 8.816, 12.843], [8.299, 8.229, 21.507], [8.359, 1.849, 16.114], [11.025, 8.231, 21.7], [4.609, 7.497, 18.56], [3.053, 4.732, 21.519], [9.557, 8.23, 23.089], [4.306, 1.222, 23.097], [8.5, 1.243, 19.398], [4.444, 2.917, 19.878], [8.3, 4.737, 21.503], [3.118, 1.382, 19.336], [5.457, 9.972, 23.522], [7.164, 6.59, 19.802], [10.703, 9.98, 23.515], [9.553, 1.23, 23.086], [8.297, 1.23, 21.5], [4.734, 4.946, 18.311], [7.282, 4.681, 18.052], [11.026, 1.233, 21.702], [5.77, 1.223, 21.7], [1.876, 10.091, 19.868], [6.883, 1.189, 17.929], [5.776, 4.726, 21.709], [4.306, 8.222, 23.098], [9.406, 0.78, 17.544], [11.213, 6.692, 17.981], [9.554, 4.729, 23.089], [8.474, 8.256, 19.364], [6.888, 9.975, 21.989], [1.914, 0.841, 17.638], [4.494, 3.796, 14.807], [9.74, 6.243, 19.276], [3.05, 1.234, 21.512], [5.774, 8.223, 21.706], [9.87, 8.328, 17.887], [8.264, 6.481, 23.468], [4.258, 0.582, 15.454], [1.644, 6.48, 21.997], [6.893, 6.476, 21.994], [4.309, 4.723, 23.102], [10.963, 10.032, 18.217], [7.028, 8.403, 17.828], [1.708, 4.794, 17.624], [7.12, 2.924, 19.894], [6.117, 5.823, 15.922], [1.811, 2.47, 15.267], [6.109, 4.339, 14.905], [7.399, 0.162, 15.053], [3.915, 2.41, 17.639], [4.378, 10.166, 18.958], [2.115, 6.459, 19.725], [3.03, 1.533, 16.297], [1.147, 8.006, 13.759], [8.194, 8.291, 11.183], [10.568, 6.173, 16.151], [7.776, 3.398, 14.251], [9.679, 10.041, 19.772], [8.638, 9.886, 14.046], [10.43, 6.826, 14.4], [9.605, 2.896, 19.361], [3.993, 0.524, 13.711], [7.374, 5.526, 10.209], [1.285, 6.206, 11.731], [9.598, 3.343, 16.436], [9.801, 0.807, 14.848], [6.097, 9.972, 18.338], [0.752, 1.596, 13.981]]}, "run_times": ["melt and quench of 2 cells with the learned potential PET-MAD, 64 runs (167 atoms): 2,090 to 6,713 s each on 4 vCPUs (AMD EPYC, Intel Xeon).", "r²SCAN relaxation, 127 runs (167 atoms): 114 to 1,337 s each on 16 vCPUs (AMD EPYC, Intel Xeon).", "HSE06 single point, 4 runs (167 atoms): 432 to 1,443 s each on 16 vCPUs (AMD EPYC, Intel Xeon)."]}